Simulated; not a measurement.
{"formula": "Sr2Au5Ga2", "space_group": "P4/mmm", "property": "optical response and colour of a metal", "method": {"name": "r²SCAN", "program": "dft", "known_error": "In our tests on 21 metals, its reflectance near 633 nm missed the measured one by 4 percentage points in the median, but by 19 to 28 in copper, TiN and AuAl₂, and in an earlier test by 38 in VN."}, "notes": ["The spectrum is that of independent particles, without local fields or spin–orbit coupling. The free electrons' damping isn't calculated, but taken as 0.1 eV. The transitions between bands are smeared by 0.1 eV, and their lifetimes, which would smooth peaks and dips, are left out.", "A reflectance is a flat surface's at normal incidence, and the colour is that of its mirror reflection in daylight. They and ε are means over polarisations. The film is free-standing and has that mean ε, and the sunlight is AM1.5G. The sphere is far smaller than the wavelength, and a value for a range is a mean over photon energy. The dip is the lowest clear local minimum from 390 to 750 nm, and its place is only rough.", "r²SCAN puts the filled d bands of Au too high, so any transitions from them begin too low, in a true metal by some tenths of an eV.", "The lowest plasmon is taken as the first energy at which ε₁ rises through zero with an ε₂ under 2, or under 5 if that zero is sharp. The strongest peak of energy loss can lie far higher. Over 8 eV ε₁ often grazes zero, so the plasmon can be many eV wide, and another zero could have counted. Its energy hasn't been tested against measurement."], "values": {"unscreened_plasma_energy_of_free_electrons_eV": 5.39, "least_unscreened_plasma_energy_over_polarisations_eV": 4.9, "polarisation_of_plasmon_and_onset": "across c", "lowest_plasmon_eV": 11.49, "interband_onset_eV": null, "reflectance_percent": {"450 nm": 59, "550 nm": 53, "633 nm": 64, "650 nm": 66}, "permittivity_at_633_nm": {"ε1": -8.4, "ε2": 10}, "dip_in_reflectance": {"wavelength_nm": 520, "reflectance_percent": 52}, "interband_ε2": {"0.5 eV": 108, "0.75 eV": 55, "1 eV": 33, "1.25 eV": 23, "1.5 eV": 14, "2 eV": 9.8, "3 eV": 8.7, "5 eV": 4.2}, "plasmonic_quality_−ε1/ε2_at_633_nm": 0.82, "colour_CIELAB": {"L*": 79, "a*": 9, "b*": -2, "C*": 9}, "sunlight_absorbed_by_an_opaque_piece_percent": 29, "daylight_through_a_10_nm_film_percent": 36, "width_of_hyperbolic_range_eV": 0.0, "absorption_of_a_small_sphere_in_water_um2_per_um3": {"400 to 700 nm": 22, "700 to 1350 nm": 3.8}, "mean_interband_ε2_from_800_to_2500_nm": 42}, "structure": {"cell": {"a": 4.685, "c": 8.924}, "sites": [["Sr", "1a", 0, 0, 0], ["Sr", "1b", 0, 0, 0.5], ["Au", "1c", 0.5, 0.5, 0], ["Au", "4i", 0, 0.5, 0.2338], ["Ga", "2h", 0.5, 0.5, 0.3535]], "relaxed_in": "r²SCAN", "starting_structure": "a calculated one from the Alexandria database"}, "ground_state": {"method": "r²SCAN", "program": "dft", "energy_above_hull_meV_per_atom": 83, "magnetic_order": "none"}, "notes_on_the_results": {"notes": ["The free electrons' plasma energy is 5.39 eV (5.6 across c and 4.9 along c). The plasmon is given for light polarised across c, where the crystal conducts best. That polarisation's ε₁ first rises through zero at 8.28 eV, but with an ε₂ of 2.4 that is too damped to count as a plasmon. With such a loss a zero counts only if its width is under a fifth of its energy, and this one's width is 6.00 eV. The lowest zero that is sharp, or has little loss, is the plasmon at 11.49 eV.", "Up to 8 eV, the mean ε₂ of the transitions between bands has a local peak of 13 at 2.6 eV. For light polarised across c, the ε₂ of the transitions between bands is already over 1 at 0.3 eV, the lowest energy that is looked at, so no onset is given. A clear window, in which it stays under 1 just above the plasmon, is looked for only where the plasmon lies under 5 eV.", "At 633 nm, depending on the polarisation, it reflects 66% across c and 62% along c, a contrast of 4 points.", "Between 0.5 and 5 eV, a small sphere of it in water absorbs with its most prominent peak at 4.18 eV, where its cross-section for each volume is 99 μm² per μm³ and ε is −2.1 + 3.3i. The sphere's plasmon needs ε₁ near −3.5 and a small ε₂.", "From 5.11 eV to 6.48 eV, ε₁ is negative for one polarisation and positive for another. But to count as hyperbolic it has to be larger in size than ε₂ in both, and no such range is 0.05 eV wide. Within that stretch it comes nearest at 5.50 eV, where ε is −0.41 + 3.8i across c and 0.39 + 3.8i along c."]}, "run_times": {"this_property": ["r²SCAN single point with independent-particle optics (9 atoms, 294 k-points, 147-point k-mesh for the optics, 139 bands, k·p interpolation between the k-points): 69 s on 4 vCPUs (AMD EPYC)."]}}